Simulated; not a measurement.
{"formula": "La3Cu6Ga5", "space_group": "Immm", "property": "Bader charges", "method": {"name": "r²SCAN, with Bader's analysis of the density", "program": "our DFT code", "known_error": "In our tests on over 100 crystals, our DFT code's and VASP's mean charges of an element differed by 0.01 e in the median, and by about 0.3 e at most, in perchlorates, where our DFT code's match a calculation with all the electrons."}, "notes": ["Sites are numbered by element in the order of the structure's list, and are given only where an element's atoms differ by 0.05 e or more.", "A Bader charge is not an oxidation state: in a salt it's usually smaller, and in an alloy it also counts how the atoms share the space.", "Our own script averages the atoms' charges, and gives any maximum of the density on a bond between two like atoms of a non-metal or metalloid to those atoms.", "Electrons between the atoms, as in an electride, count as an atom's unless the density has a maximum there."], "values": {"mean_charges_e": {"La": 1.41, "Cu": -0.39, "Ga": -0.37}, "charges_of_unlike_sites_e": {"Cu1": -0.28, "Cu2": -0.45, "Ga1": -0.24, "Ga2": -0.41}, "mean_basin_volumes_Å3": {"La": 21.3, "Cu": 16.0, "Ga": 18.7}}, "structure": {"cell": {"a": 4.395, "b": 8.789, "c": 13.138}, "sites": [["La", "2a", 0, 0, 0], ["La", "4i", 0, 0, 0.3035], ["Cu", "4h", 0, 0.1914, 0.5], ["Cu", "8l", 0, 0.2807, 0.1284], ["Ga", "2d", 0.5, 0, 0.5], ["Ga", "8l", 0, 0.3522, 0.3408]], "relaxed_in": "r²SCAN", "starting_structure": "a calculated one from the Alexandria database"}, "ground_state": {"method": "r²SCAN", "program": "our DFT code", "energy_above_hull_meV_per_atom": 66, "magnetic_order": "none"}, "run_times": {"this_property": ["Our DFT code, r²SCAN single point with Bader charges (14 atoms, 400 k-points): 15 s on 16 vCPUs (AMD EPYC)."]}}